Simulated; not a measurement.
{"formula": "Ca2CoIr2", "space_group": "Immm", "property": "magnetic ground state among collinear orders", "method": {"name": "r²SCAN", "program": "dft", "known_error": "On metals of V to Ni other than oxides and halides in our tests, it told rightly whether a magnet has a net moment or is an antiferromagnet in 82 of 96, made strong magnets' net moments 14% too large on average, and gave moments to 13 of 22 that have no magnetic order. Its competing phases and elements may have used any of our builds. Put on one zero, their energies agreed within 0.13 meV per atom in nine of ten, but about one magnetic run in fifty ended in another state."}, "notes": ["The moments are spins alone, and a site's is that within a sphere whose radius is about 0.4 of its atom's shortest bond.", "The values with spin–orbit coupling rest on a further run, with no atom moved and the spins started along c. All the others leave it out.", "r²SCAN puts the magnetic metals Cr, Fe and Co too low in energy beside many of their compounds, so one that has been made can seem unstable, most of all where that element is among its competing phases.", "Plain r²SCAN's moments in the antiferromagnetic metals that we tested were about right where the measured ones are large, but 1 to 2 μB too high where those are about 2 μB or less. Plain r²SCAN also gives moments, small or large, to many metals that have no magnetic order."], "caution": "Some of these results are doubtful; see the notes after them.", "values": {"magnetic_order": "antiferromagnetic", "kind_of_order_is_decided_in_this_method": true, "net_moment_μB_per_formula_unit": 0.0, "site_moments_μB": {"Co": [1.92, -1.92]}, "with_spin_orbit": {"sizes_of_spin_moments_μB": {"Co": 1.91}}, "without_it_on_the_same_k_points": {"sizes_of_spin_moments_μB": {"Co": 1.92}}, "list_of_orders": [{"order": "the ground state's order (spins opposed in all of the Co–Co pairs at 4.27 Å, all at 5.13 Å and half at 5.66 Å)", "energy_meV_per_magnetic_atom": -41}, {"order": "spins opposed in none of the Co–Co pairs at 4.27 Å, none at 5.13 Å and all at 5.66 Å", "energy_meV_per_magnetic_atom": -29}, {"order": "spins opposed in all of the Co–Co pairs at 4.27 Å, none at 5.13 Å and half at 5.66 Å", "energy_meV_per_magnetic_atom": -26}, {"order": "parallel spins", "energy_meV_per_magnetic_atom": 0}]}, "structure": {"cell": {"a": 4.249, "b": 5.148, "c": 9.133}, "sites": [["Ca", "4i", 0, 0, 0.303], ["Co", "2b", 0, 0.5, 0.5], ["Ir", "4g", 0, 0.26, 0]], "relaxed_in": "r²SCAN", "starting_structure": "a calculated one from the Alexandria database"}, "ground_state": {"method": "r²SCAN", "program": "dft", "energy_above_hull_meV_per_atom": 5}, "notes_on_the_results": {"notes": ["By their coarse meshes of k-points, the list's energies can be several meV off.", "Spins are opposed in all of the Co–Co pairs at 4.25 Å and in all at 5.15 Å. The spins form alternating (110) layers, 3.3 Å apart.", "This is the lowest state found from six collinear starts. The list's distances and energies, per Co, are from rougher runs with fewer k-points, on the structure relaxed from parallel spins. With the two compared states relaxed and with the full k-points, this state lies 40 meV per Co below parallel spins. The list leaves out further states, from +37 up."]}}